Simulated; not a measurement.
{"property": "capture of carriers at a defect's level", "host": "wurtzite GaN", "formula": "GaN", "space_group": "P6_3mc", "defect": "Mg on a site of Ga next to Mn on a site of Ga", "symbol": "Mg_Ga–Mn_Ga", "level": "(0/-1)", "series": ["Capture at the levels of Mg_Ga–Mn_Ga in wurtzite GaN", "Capture at the (0/-1) level of Mg_Ga in wurtzite GaN, alone and with a neighbouring defect", "Capture at the (0/-1) level of Mn_Ga in wurtzite GaN, alone and with a neighbouring defect"], "method": "Every value is calculated by DFT, and not measured, in our plane-wave PAW DFT code. Each is under its method's name: the screened hybrid HSE06; DD-r²SCAN, which is r²SCAN with a share of 1/ε∞ = 0.184 of unscreened exact exchange; the middle-range hybrid HISS; or plain r²SCAN, whose gap is too narrow. The cell has 156 sites, on r²SCAN's lattice, with one mean-value k-point and smooth cutoffs centred on 480 eV (HSE06 and HISS) and 510 eV (DD-r²SCAN and r²SCAN). Each charge's start came from a search of many sites, shapes and spins in r²SCAN and HSE06, on an earlier build. HSE06 relaxed those starts. To find two states that a downhill path joins, one charge's structure is then given the other charge and relaxed. Each method relaxed both states at those spins, and followed each along the line through the minima, with closed shells kept unpolarised. Lower electronic states were searched for at both minima's structures, and not at the other points. The points take a looser SCF tolerance than the default, which moved a test's energy by under 0.2 meV. Where the carrier leaves its orbital on the defect, the difference of the two curves is extended as a straight line. Levels have Kumagai and Oba's correction (Phys. Rev. B 89, 195205), and count from that method's own band edges. The ions beyond the cell are added, as a second vibration that a point charge displaces, to the relaxation energies, Huang–Rhys factors, light, barriers and cross-sections. Cross-sections follow Alkauskas, Yan and Van de Walle (Phys. Rev. B 90, 075202), on each method's anharmonic curves. All take HSE06's electron–phonon coupling with the bands within 26 meV of the edge, uncorrected for the cell's charge, and a point charge's Sommerfeld factor at HSE06's harmonic mean mass. That analysis is by our own code. There is no spin–orbit coupling, dispersion term, vibrational entropy or narrowing of the gap by vibrations.", "lab_check": {"result": "This kind missed most of the marks that were set before it was compared with measurements. Only its levels passed. The figures are HSE06's, mostly for Si, Ge and GaN, and no gate oxide or silicon nitride was checked.", "levels": "Passed in HSE06 and DD-r²SCAN, and missed in the other two. 55 of 57 were found, and missed by 0.13 eV on average (10% of the gap), and by up to 0.67. DD-r²SCAN's missed by 0.13, HISS's by 0.18 and r²SCAN's by 0.28. Differences within a host missed by 0.14 eV, which is 90% of their mean size, though those over 0.2 eV had the right sign in 93% of pairs. The only three in oxides (Ga₂O₃ and ZnO) were all about 0.4 eV too shallow (34 to 71% of their depth). HSE06's gaps of GaN and AlN are 8% too narrow, and the other hybrids' 5 to 16% too wide. Oxides' gaps may be further off.", "relaxation_energies": "Missed. 20 were too large by 0.17 eV on average (53% of the measured mean), as an offset and not a factor, and the other hybrids' were larger still. In GaN about 0.07 eV of that comes from how the measured ones are defined. Changes within a host were good to 28%, and those over 0.1 eV had the right sign in 96% of pairs. Ten phonon energies were 37% too low, largely as they leave out the ions beyond the cell.", "light": "Missed. All 16 energies were too low, by 0.45 eV on average (17%; DD-r²SCAN's missed by 12% and HISS's by 11%) and by up to 1.3 in ZnO, though changes over 0.2 eV within a host all had the right sign. Ten widths in GaN were within 11% on average, but their order was unreliable.", "cross_sections": "Missed badly. 30 of 44 got a value. The 16 that release under three times their relaxation energy were off by a median factor of 10, and by up to 10⁵. The other 14 were off by a median factor of about 6,000, and by up to 10¹⁰ or more, nearly all too low, as were all 7 at attractive centres.", "barriers": "Missed. The cross-sections' own had a value for only 11, which missed by 0.02 eV on average, or as much as their size. Of the 16 classical barriers on the curves, 8 were under 0.1 eV, and the rest were 0.12 to 2.3 eV. So a high barrier or a small cross-section here doesn't show that the real capture is slow."}, "known_error": "A random sample, of 69 levels of 25 defects, was repeated in HSE06 in a cell about twice as large, at one k-point. In gaps over 2 eV the levels moved by 0.3% of the gap on average, the relaxation energies by 1.5% of their mean and the barriers by 5% of theirs. In narrower gaps those were 1.3%, 7% and 27%, the last mostly in a few cases. Cross-sections typically moved under twofold, but at worst by over 10⁵ (in Ge). By the later, fuller set of those repeats, about one in nine distances between the minima, and one in seven Huang–Rhys factors, moved by 10% or more. Searching 26 crossings in all coordinates changed their barriers by about 20% of their mean, and lowered 5 by over 0.1 eV. In a small cell, VASP's HSE06 repeated 172 sums of the two relaxation energies to 0.3% of their mean in the wider gaps, and to 0.5% in the narrower. In one more it ended in another electronic state, and was 55% higher. A barrier that rests on an extended curve is rough. Searching 61 defects again, with three times the random moves, found a lower state at 7 of their 183 stable charges (4%).", "definitions": "Q is the mass-weighted distance along the straight line from the higher charge's minimum (x = 0) to the lower's (x = 1). A charge's relaxation energy is its energy at the other's structure above its own minimum. Its phonon energy is from the cell's curvature along Q about that minimum, and its Huang–Rhys factor counts the phonons in its relaxation. A barrier on the curves is the least classical energy at which the two states meet, with the carrier at its band's edge. Tunnelling or a crossing off the line can make a real activation energy far lower, and a repulsive centre's field adds to it. Marcus's is (released − λ)²/4λ, for the mean relaxation energy λ, where the two are within twofold. A capture is inverted if it releases more than the final charge's relaxation energy. Light's energies are vertical ones, between the level and that band's edge. They're given where they lie in the gap and both charges keep the carrier on the defect, and don't show that it glows. A width is at half height, for a Gaussian. It takes one vibration along the line for all those in the cell, and so is narrower than they would give wherever soft and stiff ones both take part. A cross-section is for direct capture by many phonons alone, into one final structure, and is the coefficient over √(3kT/m), with the density-of-states mass. It leaves out capture through excited or hydrogen-like states, other vibrations, Auger capture and light, so a real one can be far larger. The carrier is taken to be in its band, though many oxides trap holes by themselves. A host's atom between the sites, with an empty site beside it, has sometimes just swung aside by about 1 Å, with its bonds whole. A small v is a vacancy.", "band_gap_eV": {"HSE06": 3.21, "DD-r²SCAN": 3.69, "HISS": 4.06, "r²SCAN": 2.36}, "level_above_valence_band_eV": {"HSE06": 1.32, "DD-r²SCAN": 1.47, "HISS": 1.31, "r²SCAN": 1.24}, "distance_between_the_minima_u½Å": {"HSE06": 1.25, "DD-r²SCAN": 1.26, "HISS": 1.27, "r²SCAN": 1.23}, "longest_move_of_an_atom_Å": {"HSE06": 0.15, "DD-r²SCAN": 0.15, "HISS": 0.15, "r²SCAN": 0.14}, "part_of_each_relaxation_energy_from_ions_beyond_the_cell_eV": 0.14, "states": [{"charge": 0, "net_spin_μB": 3, "structure_in_HSE06": "One Mn lies on a 4-fold site of Ga, with 4 N at 1.81 to 1.94 Å. One Mg lies on a 4-fold site of Ga, with 4 N at 2.02 to 2.12 Å. Those two atoms are 3.17 Å apart.", "relaxation_energy_eV": {"HSE06": 0.61, "DD-r²SCAN": 0.59, "HISS": 0.62, "r²SCAN": 0.56}, "phonon_energy_meV": {"HSE06": 54, "DD-r²SCAN": 52, "HISS": 54, "r²SCAN": 51}, "Huang_Rhys_factor": {"HSE06": 10.0, "DD-r²SCAN": 10.0, "HISS": 10.0, "r²SCAN": 9.7}}, {"charge": -1, "net_spin_μB": 4, "structure_in_HSE06": "One Mn lies on a 4-fold site of Ga, with 4 N at 1.88 to 2.02 Å. One Mg lies on a 4-fold site of Ga, with 4 N at 2.03 to 2.09 Å. Those two atoms are 3.13 Å apart.", "relaxation_energy_eV": {"HSE06": 0.72, "DD-r²SCAN": 0.71, "HISS": 0.77, "r²SCAN": 0.63}, "phonon_energy_meV": {"HSE06": 54, "DD-r²SCAN": 53, "HISS": 55, "r²SCAN": 51}, "Huang_Rhys_factor": {"HSE06": 12.0, "DD-r²SCAN": 12.0, "HISS": 13.0, "r²SCAN": 11.0}}], "electron_capture": {"reaction": "Mg_Ga–Mn_Ga(0) + e⁻ → Mg_Ga–Mn_Ga(-1)", "centre": "neutral", "energy_released_eV": {"HSE06": 1.89, "DD-r²SCAN": 2.22, "HISS": 2.75, "r²SCAN": 1.13}, "barrier_rests_on_an_extended_curve_in": "DD-r²SCAN and HISS", "barrier_on_the_curves_eV": {"r²SCAN": 0.09}, "Marcus's_barrier_eV": {"HSE06": 0.57, "DD-r²SCAN": 0.94, "HISS": 1.52, "r²SCAN": 0.12}, "emitted_light_eV": {"HSE06": 1.18, "DD-r²SCAN": 1.51, "HISS": 1.98, "r²SCAN": 0.5}, "its_width_at_0_K_eV": {"HSE06": 0.52, "DD-r²SCAN": 0.52, "HISS": 0.55}, "absorbed_light_that_frees_the_carrier_eV": {"HSE06": 2.5, "DD-r²SCAN": 2.82, "HISS": 3.36, "r²SCAN": 1.68}, "direct_multiphonon_cross_section_at_300_K_cm²": {"HSE06": 2.7e-20, "DD-r²SCAN": 3.5e-22, "HISS": 1.2e-24, "r²SCAN": 1.3e-17}, "its_range_among_the_hybrids_in_decades": 4.4, "in_HSE06": {"coupling_eV_per_u½Å": 0.0067, "coupling_taken_at": "Mg_Ga–Mn_Ga(-1)", "Sommerfeld_factor_at_300_K": 1.0, "coefficient_at_300_K_cm³_per_s": 7.1e-13, "cross_section_cm²": {"150 K": 1.5e-20, "450 K": 7.1e-20}, "its_activation_energy_near_300_K_eV": 0.05}}, "hole_capture": {"reaction": "Mg_Ga–Mn_Ga(-1) + h⁺ → Mg_Ga–Mn_Ga(0)", "centre": "attractive", "energy_released_eV": {"HSE06": 1.32, "DD-r²SCAN": 1.47, "HISS": 1.31, "r²SCAN": 1.24}, "barrier_rests_on_an_extended_curve_in": "HSE06, DD-r²SCAN, HISS and r²SCAN", "Marcus's_barrier_eV": {"HSE06": 0.16, "DD-r²SCAN": 0.25, "HISS": 0.14, "r²SCAN": 0.17}, "emitted_light_eV": {"HSE06": 0.71, "DD-r²SCAN": 0.87, "HISS": 0.69, "r²SCAN": 0.68}, "its_width_at_0_K_eV": {"HSE06": 0.42, "DD-r²SCAN": 0.41, "HISS": 0.42, "r²SCAN": 0.4}, "absorbed_light_that_frees_the_carrier_eV": {"HSE06": 2.04, "DD-r²SCAN": 2.18, "HISS": 2.08, "r²SCAN": 1.87}, "doubts_on_the_cross_section": "An attractive centre often captures much faster through its hydrogen-like states.", "direct_multiphonon_cross_section_at_300_K_cm²": {"HSE06": 2.9e-15, "DD-r²SCAN": 3e-16, "HISS": 2.1e-15, "r²SCAN": 3.1e-15}, "its_range_among_the_hybrids_in_decades": 1.0, "in_HSE06": {"coupling_eV_per_u½Å": 0.065, "coupling_taken_at": "Mg_Ga–Mn_Ga(0)", "Sommerfeld_factor_at_300_K": 12.0, "coefficient_at_300_K_cm³_per_s": 2.9e-08, "cross_section_cm²": {"150 K": 3.4e-15, "450 K": 3.8e-15}, "its_activation_energy_near_300_K_eV": 0.01}}, "agreement_between_methods": {"the_level_lies": {"in the gap's lower half": "HSE06, DD-r²SCAN and HISS", "in the gap's upper half": "r²SCAN"}, "the_lower_barrier_on_the_curves_is": {"the hole's": "HSE06, DD-r²SCAN and HISS", "the electron's": "r²SCAN"}, "the_electron's_capture_is": {"inverted": "HSE06, DD-r²SCAN, HISS and r²SCAN"}, "the_hole's_capture_is": {"inverted": "HSE06, DD-r²SCAN, HISS and r²SCAN"}, "range_of_λ_among_the_hybrids_as_percent_of_its_mean": 6}, "atoms_in_HSE06": {"orbital_that_takes_the_carrier": "By Löwdin's projections at x = 0.5 and one k-point, which can make like atoms differ, it has 39% on Mn1 (mostly d), 26% on N2 (mostly p) and 11% on N1 (mostly p), and 2% on the half of the atoms that is furthest from the defect.", "bonds_and_near_distances_that_change_most_Å_from_0_to_-1": ["N2–Mn1 1.871 → 2.022", "Ga3–N2 2.008 → 1.926", "N2–Ga1 2.020 → 1.943", "N1–Mn1 1.806 → 1.881", "N3–Mn1 1.925 → 1.992", "N2–Ga2 2.007 → 1.943"], "columns": "atom | place at x = 0, in Å from the defect's middle | move to x = 1, in Å | moments at x = 0 and 1, in μB | Bader charges likewise", "nearest_atoms": ["Mn1 | 0.81 -0.47 -1.28 | 0.00 0.00 0.02 | 2.92 3.66 | 1.65 1.55", "Mg1 | -0.81 0.47 1.28 | 0.02 -0.01 -0.01 | 0.01 0.01 | 1.69 1.69", "N1 | 0.90 -0.53 0.52 | 0.03 -0.01 0.09 | -0.06 -0.04 | -1.57 -1.68", "N2 | -0.73 0.43 -1.87 | -0.12 0.05 -0.07 | -0.06 0.08 | -1.54 -1.72", "N3 | 2.36 0.50 -1.89 | 0.07 0.01 0.00 | 0.03 0.04 | -1.62 -1.68", "N4 | 0.76 -2.31 -1.88 | 0.01 -0.05 -0.01 | 0.05 0.04 | -1.64 -1.68", "N5 | -2.46 -0.51 0.65 | 0.00 0.00 -0.01 | 0.00 0.00 | -1.80 -1.81", "N6 | -0.79 2.39 0.66 | 0.00 0.00 -0.01 | 0.00 0.00 | -1.80 -1.81", "N7 | -0.79 0.45 3.33 | 0.00 0.00 0.00 | 0.00 0.00 | -1.80 -1.80", "Ga1 | -2.41 -0.50 -1.25 | 0.00 0.03 -0.03 | 0.01 0.01 | 1.68 1.68", "Ga2 | -0.78 2.34 -1.25 | -0.03 -0.03 -0.03 | 0.01 0.01 | 1.68 1.68", "Ga3 | -0.78 0.46 -3.88 | -0.03 0.01 0.01 | 0.01 0.01 | 1.68 1.68"]}, "curves_in_HSE06": {"columns": "x | Q in u½Å | the cell's energy in eV above its own minimum, of Mg_Ga–Mn_Ga(0) | of Mg_Ga–Mn_Ga(-1). Brackets mark a point that the curve leaves out, as one charge's electrons are changing their state there or before it, and a dash one that wasn't obtained.", "points": ["-1.95 | -2.44 | 2.625 | –", "-1.48 | -1.85 | 1.423 | (3.791)", "-1.01 | -1.26 | 0.623 | 2.475", "-0.53 | -0.65 | 0.158 | 1.379", "0.00 | 0.00 | 0.000 | 0.572", "0.25 | 0.31 | 0.032 | 0.316", "0.50 | 0.62 | 0.125 | 0.138", "0.75 | 0.94 | 0.271 | 0.034", "1.00 | 1.25 | 0.465 | 0.000", "1.51 | 1.88 | (0.941) | 0.132", "2.08 | 2.60 | – | 0.585", "2.70 | 3.37 | – | 1.384", "3.37 | 4.20 | – | 2.580"]}, "host_crystal": {"primitive_cell_Å": ["3.1839 0.0000 0.0000", "-1.5920 2.7574 0.0000", "0.0000 0.0000 5.1846"], "supercell_matrix": [[3, -1, 1], [-2, -3, 2], [1, -2, -2]], "nearest_image_Å": 12.6, "means_over_directions_in_r²SCAN": {"optical_permittivity": 5.43, "static_permittivity": 9.95, "mean_longitudinal_optical_phonon_meV": 91}, "masses_of_one_band_and_valley_in_HSE06": {"electron": {"density_of_states": 0.2, "harmonic_mean": 0.2}, "hole": {"density_of_states": 1.4, "harmonic_mean": 0.51}}}, "run_times": ["HSE06 relaxation and search for lower electronic states in our DFT code, 3 runs (156 atoms): 31 to 57 s each on one H100.", "HSE06 in our DFT code: both charges' relaxations, the points of both curves, and the searches for lower electronic states (156 atoms): 345 s on one H100.", "HSE06 relaxation of the perfect supercell, and band edges in the primitive cell, in our DFT code (156 atoms): 19 s on one H200.", "HSE06 electron–phonon couplings with the band edges in our DFT code (156 atoms): 175 s on one H100.", "DD-r²SCAN in our DFT code: both charges' relaxations, the points of both curves, and the searches for lower electronic states (156 atoms): 334 s on one H100.", "DD-r²SCAN relaxation of the perfect supercell, and band edges in the primitive cell, in our DFT code (156 atoms): 17 s on one H200.", "HISS in our DFT code: both charges' relaxations, the points of both curves, and the searches for lower electronic states (156 atoms): 534 s on one H100.", "HISS relaxation of the perfect supercell, and band edges in the primitive cell, in our DFT code (156 atoms): 28 s on one H200.", "r²SCAN in our DFT code: both charges' relaxations, the points of both curves, and the searches for lower electronic states (156 atoms): 1,339 s on 32 vCPUs (AMD EPYC 9755).", "r²SCAN relaxation of the perfect supercell, and band edges in the primitive cell, in our DFT code (156 atoms): 12 s on one H200."]}